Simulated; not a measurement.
{"material": "amorphous Ge₄₄Sb₂₀Se₃₆", "nominal_atomic_percent": {"Ge": 44.0, "Sb": 20.0, "Se": 36.0}, "how_its_cells_were_made": "A learned potential (a NEP) cooled 6 melts of about 100 atoms (starting temperature 1200 K) at 0.7 K/ps, under 0.3 GPa, and another, PET-MAD, annealed them. VASP, in r²SCAN+rVV10 without spin, then relaxed each glass's atoms and volume at 0 K. The melts were cooled under a load, which was chosen to bring six trial glasses near their measured densities. So fast a quench leaves more disorder than a real glass has, and the composition may really crystallise or unmix.", "cells": 6, "density": {"method": "The volume that VASP's r²SCAN+rVV10 gave after the learned potential's quench.", "known_error": "It was about 4% under the measured density in 32 chalcogenide glasses and films.", "g_per_cm3": 5.13}, "thermal_conductivity": {"method": "Calculated by the harmonic theory of Allen and Feldman, in r²SCAN+rVV10 without spin, by our plane-wave PAW DFT code. That relaxed each cell's atoms again at its volume, to 0.003 eV/Å, and found its force constants by perturbation theory, at 300 eV and Γ. They were interpolated to 4×4×4 wavevectors, with the long-ranged forces of the Born charges. Those forces are left out in cells 2, 4, 5 and 6, and the levels there are smeared by 0.05 eV. A mode's diffusivity sums its couplings to the others by the heat flux, and we gave that sum's delta function a Gaussian's standard deviation of 0.41 to 0.42 meV, which is four spacings of the lower half of the modes. The modes have Bose–Einstein statistics, and the structure is frozen at every temperature. Anharmonicity, the long free paths of sound waves, any electrons' heat and a film's interfaces are left out.", "known_error": "It usually reads low, and it failed its check on changes. For about 35 chalcogenide glasses and films at room temperature, it gave a median of about 0.75 of the measured value, and 0.6 to 1.15 for eight in ten. Most bulk selenides read about 0.7, as did Ge₂Sb₂Te₅, the best-measured film, while one laboratory's films and two Te-rich glasses mostly read high. It followed the changes among bulk Ge–Ga–Se glasses, but among like tellurides it did worse than assuming none. Other temperatures are unchecked, and many such glasses soften or crystallise below 600 K.", "numerical_tests": "In tests on about ten chalcogenide cells, another k-point moved the value at 300 K by up to 4%, and the recommended 500 eV by about 1% at most. Leaving out the Born charges' forces lowered it by 2 to 6%. VASP's force constants, with our own sum, gave 7% more in one cell. Twice the atoms moved GeSe₂'s by −1 ± 3%.", "at_300_k_w_per_m_k": 0.187, "its_standard_error_over_the_cells": 0.004, "by_cell_at_300_k_w_per_m_k": {"1": 0.188, "2": 0.201, "3": 0.174, "4": 0.184, "5": 0.184, "6": 0.189}, "thermal_diffusivity_at_300_k_mm2_per_s": 0.13, "by_temperature_w_per_m_k": {"100 K": 0.168, "150 K": 0.179, "200 K": 0.183, "250 K": 0.186, "300 K": 0.187, "400 K": 0.188, "500 K": 0.189, "600 K": 0.189}, "notes_on_the_results": {"cautions": ["Cell 2: Its response to a field was very uneven, or off by over 10% by the program's estimate, so it was run again without the field."]}}, "minimum_thermal_conductivity": {"method": "Cahill and Pohl's formula, for comparison, with the speeds of sound from Voigt's averages of VASP's r²SCAN+rVV10 elastic constants. For those a learned potential proposed how the ions follow a strain.", "known_error": "It reads high. For about 35 chalcogenides, the value at 300 K was a median 1.3 times the measured one, and 1.1 to 2.1 for eight in ten. Such cells' Young's moduli average about 14% under the measured ones, so the speeds are probably a little low.", "longitudinal_and_transverse_speeds_km_per_s": [2.97, 1.66], "at_300_k_w_per_m_k": 0.38, "at_high_temperature_w_per_m_k": 0.38}, "thermodynamics": {"method": "Our harmonic sums over the same r²SCAN+rVV10 modes of our DFT code, at constant volume.", "known_error": "They weren't checked against measurements. They leave out anharmonicity, expansion, the glass transition and the configurational entropy.", "heat_capacity_j_per_g_k": {"100 K": 0.207, "150 K": 0.246, "200 K": 0.265, "250 K": 0.275, "300 K": 0.28, "400 K": 0.286, "500 K": 0.289, "600 K": 0.291}, "vibrational_entropy_at_300_k_j_per_k_and_mole_of_atoms": 40.2, "zero_point_energy_mev_per_atom": 26.2}, "vibrations": {"method": "Our sums over the same harmonic r²SCAN+rVV10 modes and Allen–Feldman diffusivities of our DFT code, with the cells pooled. A participation ratio is 1 where all atoms share a mode's energy equally.", "known_error": "They weren't checked against measurements. In four cells of various glasses, VASP's wavenumbers agreed within about 5 cm⁻¹ (root mean square). So small a cell describes the lowest band poorly, and overstates a localised mode's participation ratio.", "columns": ["per cent of the modes", "their mean diffusivity in mm²/s", "per cent of the conductivity at 300 K", "their mean participation ratio at Γ", "per cent of the infrared intensity at Γ, by the Born charges of cells 1 and 3"], "by_wavenumber_per_cm": {"0 to 20": [0.9, 0.903, 6.7, 0.31, 0.2], "20 to 40": [6.4, 0.354, 18.2, 0.41, 2.1], "40 to 60": [10.5, 0.261, 22.0, 0.46, 3.7], "60 to 80": [12.4, 0.204, 20.3, 0.47, 5.1], "80 to 100": [11.3, 0.154, 13.8, 0.46, 6.1], "100 to 120": [7.1, 0.1, 5.6, 0.38, 5.7], "120 to 140": [5.0, 0.073, 2.9, 0.29, 8.5], "140 to 160": [5.5, 0.056, 2.4, 0.22, 8.4], "160 to 180": [5.6, 0.044, 1.9, 0.2, 10.5], "180 to 200": [6.6, 0.034, 1.7, 0.19, 10.1], "200 to 220": [6.6, 0.029, 1.4, 0.15, 7.9], "220 to 240": [6.4, 0.025, 1.2, 0.14, 11.7], "240 to 260": [7.1, 0.024, 1.2, 0.15, 8.3], "260 to 280": [5.8, 0.015, 0.6, 0.12, 7.8], "280 to 300": [2.4, 0.007, 0.1, 0.06, 3.2], "300 to 320": [0.4, 0.002, 0.0, 0.04, 0.8]}}, "run_times": ["r²SCAN+rVV10 relaxation, perturbation theory with a field and Allen–Feldman sums in our DFT code, 3 runs (100 atoms): 885 to 990 s each on 16 vCPUs (AMD EPYC).", "r²SCAN+rVV10 relaxation, perturbation theory and Allen–Feldman sums in our DFT code, 4 runs (100 atoms): 826 to 1,127 s each on 16 vCPUs (AMD EPYC)."]}